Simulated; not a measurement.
{"formula": "AcAgOS", "space_group": "P4/nmm", "property": "band gap", "method": {"name": "HSE06, without phonons or spin–orbit coupling, but for the values that name the coupling", "program": "dft", "known_error": "In our tests on 80 compounds of Cu or Ag, HSE06 missed the measured gap by 0.35 eV on average, and was usually too narrow."}, "notes": ["The change that spin–orbit coupling makes to the gap is from HSE06 made self-consistent with it."], "values": {"band_gap_eV": 2.19, "gap_type": "direct", "valence_top_at": "Γ", "conduction_bottom_at": "Γ", "least_direct_gap_eV": 2.19, "band_gap_with_spin_orbit_eV": 2.12, "least_direct_gap_with_spin_orbit_eV": 2.12}, "structure": {"origin_choice": 2, "cell": {"a": 4.176, "c": 9.219}, "sites": [["Ag", "2a", 0.75, 0.25, 0], ["Ac", "2c", 0.25, 0.25, 0.3587], ["O", "2b", 0.75, 0.25, 0.5], ["S", "2c", 0.25, 0.25, 0.8171]], "relaxed_in": "r²SCAN", "starting_structure": "a calculated one from the Alexandria database"}, "ground_state": {"method": "r²SCAN", "program": "dft", "energy_above_hull_meV_per_atom": 0, "band_gap_eV": 1.61, "band_gap_with_spin_orbit_eV": 1.57, "magnetic_order": "none"}, "run_times": {"this_property": ["HSE06 single point, 2 runs (8 atoms): 12 s (32 k-points) and 14 s (64 k-points) on 16 vCPUs (Intel Xeon).", "HSE06+SOC single point (8 atoms, 32 k-points): 2.5 min on 32 vCPUs (Intel Xeon).", "Together these used 88 vCPU-minutes."]}}